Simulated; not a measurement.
{"formula": "Pd2AgAu3", "space_group": "P4/mmm", "property": "Mössbauer parameters", "of": {"nucleus": "197Au"}, "method": {"name": "r²SCAN", "program": "dft", "known_error": "Those of linear gold(I) were 11 to 38% too small, and those of square-planar gold(III) up to 1.9 mm/s off, most of all where the measured one is near zero."}, "notes": ["Spin–orbit coupling is left out, which can move the gradients at and beside Au. In our tests it moved some heavy elements' by next to nothing, and Bi's in Bi₂Se₃ by over half."], "caution": "Some of these results are doubtful; see the notes after them.", "values": {"sites": {"Au1": {"isomer_shift_mm_per_s": null, "quadrupole_splitting_mm_per_s": -0.16, "Vzz_1e21_V_per_m2": -1.47, "asymmetry": 0, "Vzz_axis": "along c"}, "Au2": {"isomer_shift_mm_per_s": null, "quadrupole_splitting_mm_per_s": 0.38, "Vzz_1e21_V_per_m2": 3.62, "asymmetry": 0, "Vzz_axis": "along c"}}}, "structure": {"cell": {"a": 2.881, "c": 11.958}, "sites": [["Pd", "2g", 0, 0, 0.3363], ["Ag", "1a", 0, 0, 0], ["Au", "1d", 0.5, 0.5, 0.5], ["Au", "2h", 0.5, 0.5, 0.1731]], "relaxed_in": "r²SCAN", "starting_structure": "a calculated one from the Alexandria database"}, "ground_state": {"method": "r²SCAN", "program": "dft", "energy_above_hull_meV_per_atom": 22, "magnetic_order": "none"}, "notes_on_the_results": {"notes": ["The parameters are for atoms at rest. Velocities are for the γ ray of 77.3 keV. The splitting has the sign of eQVzz, for the ground level's tabulated quadrupole moment Q of +547 mb (Stone, IAEA, INDC(NDS)-0833, 2021). A site's number counts its element's sites in the structure's order.", "At Au1 the isomer shift comes out as +0.29 mm/s.", "At Au1, a coarser mesh of k-points changes the quadrupole splitting by 0.02 mm/s.", "At Au2 the isomer shift comes out as +0.42 mm/s.", "By Löwdin's projections in the DFT code, Au1's d orbitals hold 9.73 electrons, and dxy + dx²−y² − (dxz + dyz)/2 − dz² is −0.01, with z along the axis of Vzz; Au2's d orbitals hold 9.76 electrons, and dxy + dx²−y² − (dxz + dyz)/2 − dz² is −0.01, with z along the axis of Vzz. These counts move charge from anions to cations, so they compare only between sites with like neighbours, and to about 0.03 electron. A positive imbalance makes Vzz more positive, but uneven p orbitals, which aren't counted, often outweigh it.", "The isomer shift is against a source in Pt, from the density at the nucleus by a straight line that is fitted to the measured shifts of 12 sites. It misses those by nearly a fifth of their range, so the shift isn't given as a value.", "The remaining notes are on the crystal's structure and ground state.", "The crystal lies 22 meV per atom above another structure of this formula, one from Alexandria in space group Fddd."]}, "run_times": {"this_property": ["r²SCAN single point with electric field gradients (6 atoms, 3,920 k-points): 71 s on 4 vCPUs (Intel Xeon).", "r²SCAN single point with electric field gradients on a coarser k-mesh as a check (6 atoms, 1,936 k-points): 40 s on 4 vCPUs (Intel Xeon).", "r²SCAN single point (6 atoms, 864 k-points): 20 s on 4 vCPUs (Intel Xeon).", "Together these used 8.7 vCPU-minutes."]}}